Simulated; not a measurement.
{"formula": "ScHf2Co4Ge4", "space_group": "Immm", "property": "altermagnetism and spin splitting", "method": {"name": "r²SCAN", "program": "dft", "known_error": "Its classing of a given order agreed with a second analysis for all 137 antiferromagnets in our tests, so it is as sure as the calculated order and structure."}, "notes": ["The values leave out spin–orbit coupling.", "The remaining notes are on the crystal's structure and ground state.", "r²SCAN can give a metal moments that are too large, or that the real one lacks, and can choose the wrong order."], "caution": "Some of these results are doubtful; see the notes after them.", "values": {"is_altermagnet": false, "largest_spin_moment_within_a_sphere_μB": 0.95, "best_other_order_less_best_altermagnet_meV_per_magnetic_atom": -0.5}, "structure": {"cell": {"a": 3.842, "b": 6.583, "c": 12.841}, "sites": [["Sc", "2a", 0, 0, 0], ["Hf", "4j", 0.5, 0, 0.3698], ["Co", "8l", 0, 0.2997, 0.3234], ["Ge", "4h", 0, 0.1962, 0.5], ["Ge", "4i", 0, 0, 0.2152]], "relaxed_in": "r²SCAN", "starting_structure": "a calculated one from the Open Quantum Materials Database"}, "ground_state": {"method": "r²SCAN", "program": "dft", "energy_above_hull_meV_per_atom": 0, "magnetic_order": "antiferromagnetic"}, "notes_on_the_results": {"notes": ["In the calculated order, spins are parallel out to 2.64 Å, and opposed in half of the Co–Co pairs at 2.77 Å and in all at 3.84 Å. The real crystal's pattern can be another.", "It isn't an altermagnet, since a translation takes one spin's atoms to the other's, which makes the two spins' bands the same at every k-point. Of the orders that were searched, the best altermagnet lies within 4 meV per Co of it, which is too close to rank."]}}